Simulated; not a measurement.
{"formula": "BaIrAuSb2", "space_group": "P4/nmm", "property": "electric field gradients and quadrupole couplings", "method": {"name": "r²SCAN+rVV10", "program": "dft", "known_error": "These runs use's own PAW data, which differ from the ground state's."}, "notes": ["The gradients are for atoms at rest. Vzz is the tensor's principal value of largest size. A coupling is the size of eQVzz/h, for the isotope's tabulated quadrupole moment Q (Stone, IAEA, INDC(NDS)-0833, 2021). A site's number counts its element's sites in the structure's order.", "Spin–orbit coupling is left out, which can move the gradients at and beside Ir, Au and Sb. In our tests it moved some heavy elements' by next to nothing, and Bi's in Bi₂Se₃ by over half."], "caution": "Some of these results are doubtful; see the notes after them.", "values": {"sites": {"Ba": {"Vzz_1e21_V_per_m2": 1.23, "asymmetry": 0.0, "isotope": "137Ba", "quadrupole_coupling_size_MHz": 7.01, "highest_NQR_line_MHz": 3.5}, "Ir": {"Vzz_1e21_V_per_m2": -9.52, "asymmetry": 0.0, "isotope": "191Ir", "quadrupole_coupling_size_MHz": 188, "highest_NQR_line_MHz": 93.9}, "Au": {"Vzz_1e21_V_per_m2": -9.57, "asymmetry": 0.0, "Vzz_axis": "along c", "isotope": "197Au", "quadrupole_coupling_size_MHz": 127, "highest_NQR_line_MHz": 63.3}, "Sb1": {"Vzz_1e21_V_per_m2": -11.1, "asymmetry": 0.0, "isotope": "121Sb", "quadrupole_coupling_size_MHz": 146, "highest_NQR_line_MHz": 43.7}, "Sb2": {"Vzz_1e21_V_per_m2": -0.91, "asymmetry": 0.0, "isotope": "121Sb", "quadrupole_coupling_size_MHz": 12.0, "highest_NQR_line_MHz": 3.6}}}, "structure": {"origin_choice": 2, "cell": {"a": 4.786, "c": 10.625}, "sites": [["Ba", "2c", 0.25, 0.25, 0.2475], ["Ir", "2c", 0.25, 0.25, 0.6087], ["Au", "2a", 0.75, 0.25, 0], ["Sb", "2b", 0.75, 0.25, 0.5], ["Sb", "2c", 0.25, 0.25, 0.8545]], "relaxed_in": "r²SCAN+rVV10", "starting_structure": "a calculated one from the Open Quantum Materials Database"}, "ground_state": {"method": "r²SCAN+rVV10", "program": "dft", "energy_above_hull_meV_per_atom": 63, "magnetic_order": "none"}, "notes_on_the_results": {"notes": ["By Löwdin's projections in the DFT code, Au's d orbitals hold 9.70 electrons, and dxy + dx²−y² − (dxz + dyz)/2 − dz² is +0.02, with z along the axis of Vzz. These counts move charge from anions to cations, so they compare only between sites with like neighbours, and to about 0.03 electron. A positive imbalance makes Vzz more positive, but uneven p orbitals, which aren't counted, often outweigh it.", "The gradient at Au is less sure than the known error says. Those of linear gold(I) were 11 to 38% too small, and those of square-planar gold(III) up to 1.9 mm/s off, most of all where the measured one is near zero.", "The gradient at Ir is less sure than the known error says.", "At Ba, Ir, Sb1 and Sb2, a coarser mesh of k-points may change the gradient by up to a quarter, or by 0.04 × 10²¹ V/m² where it is small.", "The remaining notes are on the crystal's structure and ground state.", "The crystal's relaxation began in space group P2_1/m with 10 atoms in the primitive cell, and ended within 0.03 Å of the higher symmetry of space group P4/nmm."]}, "run_times": {"this_property": ["r²SCAN+rVV10 single point with electric field gradients (10 atoms, 1,584 k-points): 62 s on 16 vCPUs (Intel Xeon).", "r²SCAN+rVV10 single point with electric field gradients on a coarser k-mesh as a check (10 atoms, 770 k-points): 3.5 min on 4 vCPUs (Intel Xeon).", "r²SCAN+rVV10 single point (10 atoms, 384 k-points): 23 s on 16 vCPUs (AMD EPYC).", "Together these used 37 vCPU-minutes."]}}